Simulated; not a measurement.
{"formula": "Mn5Si3", "space_group": "P6_3/mcm", "property": "a structure, formation energy and energy above competing phases from up to four learned potentials", "method": {"name": "a look by learned potentials, starting from the crystal as relaxed in r²SCAN", "program": "UPET 0.3.1; MACE 0.3.16; ASE 3.30", "run_in": "the learned potential PET-OMATPES", "as_run": ["Learned potentials relaxed the crystal again, with its symmetry kept, so the structure and all values here come from their relaxations and not from DFT's. They give no moments and no gap. This is PET-OMATPES's structure."], "in_general": "Up to four learned potentials, and not DFT, relax the crystal, its elements and its likeliest competing phases: PET-MAD 1.6 and PET-OMATPES, which learned r²SCAN, and PET-OMat and MACE-MPA-0, which learned PBE. The first that suits it gives the values. None has dispersion or tells magnetic orders apart. For nine in ten dense, nonmagnetic crystals, volume was within 1% of r²SCAN's, and energy above competing phases within 25 meV per atom. ASE relaxes each structure, and our own scripts compare their energies. A gas is taken as a solid, with a fixed correction to r²SCAN's gas in the potentials that learned that functional.", "caveats": ["In our tests against r²SCAN, PET-OMATPES's formation energies were typically 0.05 eV too low for each Mn (with a scatter of 0.07)."]}, "notes": ["potential | learned from | space group | volume (Å³ per atom) | formation energy (eV per atom) | height above the lowest mixture (meV per atom)", "In our tests against r²SCAN, PET-OMATPES's formation energies were typically 0.05 eV too low for each Mn (with a scatter of 0.07).", "Fixed settings of the potentials' relaxations of a crystal and its competing phases, unless a run says otherwise: BFGS moves the atoms and the cell together, in steps of up to 0.15 Å, until the forces are under 0.003 eV/Å or ten energies in a row lie within 0.04 meV per atom. It stops after 300 steps, or fewer in a cell of over 20 atoms, and has then settled only if its energy moved by under 2 meV per atom in the last fifth of those steps."], "caution": "Some of these results are doubtful; see the notes after them.", "structure": {"cell": {"a": 6.961, "c": 4.822}, "sites": [["Mn", "4d", "1/3", "2/3", 0], ["Mn", "6g", 0.2429, 0, 0.25], ["Si", "6g", 0.5999, 0, 0.25]], "relaxed_in": "r²SCAN", "starting_structure": "a measured one from the Crystallography Open Database"}, "values": {"volume_in_a_learned_potential_at_its_own_relaxed_structure_in_Å³_per_atom": 12.72, "formation_energy_in_a_learned_potential_at_its_own_relaxed_structures_in_eV_per_atom": -0.461, "energy_above_competing_phases_in_a_learned_potential_at_its_own_relaxed_structures_in_meV_per_atom": -74}, "notes_on_the_results": {"notes": ["Learned potentials relaxed the crystal again, with its symmetry kept, so the structure and all values here come from their relaxations and not from DFT's. They give no moments and no gap. This is PET-OMATPES's structure.", "Relaxed Mn₅Si₃: space group P6_3/mcm, 16 atoms in the primitive cell, 12.72 Å³ per atom, 5.86 g/cm³", "{\"group\": \"P6_3/mcm\", \"cell\": {\"a\": 6.975, \"c\": 4.829}, \"sites\": [[\"Mn\", \"4d\", \"1/3\", \"2/3\", 0], [\"Mn\", \"6g\", 0.2425, 0, 0.25], [\"Si\", \"6g\", 0.6, 0, 0.25]]}", "Neighbours: Mn1 has 8 Mn (2 at 2.41 and 6 at 2.96 Å) and 6 Si at 2.45 Å. Mn2 has 5 Si (2 at 2.43, 1 at 2.49 and 2 at 2.65 Å) and 10 Mn (2 at 2.93, 4 at 2.95 and 4 at 2.96 Å). Si has 9 Mn at 2.43 to 2.65 Å and 2 Si at 2.79 Å.", "PET-OMATPES | r²SCAN | P6_3/mcm | 12.72 | −0.461 | −74", "PET-OMat | PBE | P6_3/mcm | 11.71 | −0.350 | 35", "MACE-MPA-0 | PBE | P6_3/mcm | 11.76 | −0.369 | −1", "Each potential's energies are on its own scale. It relaxed the elements too, and the listed phases that were likeliest to compete: 4 compounds of other formulas. In PET-OMATPES the energy above these competing phases is −74 meV per atom, which is the height above the mixture.", "PET-MAD is left out, since it learned from calculations without spin. Given the above, the following numbers count as no result, and can be far off. PET-MAD gave a volume of 10.88 Å³ per atom, a formation energy of −0.368 eV per atom and a height of −31 meV per atom above the lowest mixture.", "In PET-OMATPES, the lowest mixture is 66% Mn₂Si (structure by analogy, space group Pnma) and 34% Mn₆Si₅ (structure by analogy, space group Ibam), by atoms. In PET-OMat and MACE-MPA-0, it is 50% Mn₃Si (from our own calculations, space group Fm-3m, relaxed from I4/mmm) and 50% MnSi (from the Materials Project, space group P2_13), by atoms. In PET-MAD, it is 75% MnSi (from the Materials Project, space group P2_13) and 25% elemental Mn (space group I-43m), by atoms.", "Relaxing the crystal took 10 steps in PET-OMATPES (from PET-OMat's result), 12 steps in PET-OMat and 12 steps in MACE-MPA-0."]}, "run_times": {"this_calculation": ["The learned potentials MACE-MPA-0, PET-MAD, PET-OMat and PET-OMATPES, relaxation in each, 9 runs: from 20 s (4 atoms) to 43 s (12 atoms) on 4 vCPUs, summing to 4.2 min."]}}